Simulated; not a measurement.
{"formula": "FeTe2", "space_group": "Pnnm", "property": "relaxed structure and ground state", "method": {"name": "r²SCAN+rVV10", "program": "dft", "spin_orbit_shift_from": {"band gap": "r²SCAN+rVV10+SOC", "formation energy": "r²SCAN+rVV10+SOC"}, "in_general": "The crystal is relaxed with density functional theory in a plane-wave PAW code, using r²SCAN+rVV10, with spin. That is r²SCAN, a meta-GGA functional, with the nonlocal rVV10 term for dispersion forces. DFT starts from a learned potential's guess (PET-MAD or PET-OMat) where that lies near the starting structure, and from the starting structure too where the guess goes far. A few collinear magnetic orders are tried wherever a moment survives, and the relaxation keeps the starting symmetry unless such an order lowers it. All this is at 0 K, for perfectly ordered crystals, without zero-point energy, spin–orbit coupling or a Hubbard U."}, "structure": {"cell": {"a": 5.223, "b": 6.219, "c": 3.861}, "sites": [["Fe", "2a", 0, 0, 0], ["Te", "4g", 0.2242, 0.3627, 0]], "relaxed_in": "r²SCAN+rVV10", "starting_structure": "a calculated one from the Materials Project", "before_relaxation": {"space_group": "Pnnm", "cell": {"a": 5.244, "b": 6.243, "c": 3.874}, "sites": [["Fe", "2a", 0, 0, 0], ["Te", "4g", 0.2243, 0.3628, 0]]}}, "values": {"volume_Å3_per_atom": 20.9, "density_g_per_cm3": 8.24, "formation_energy_eV_per_atom": -0.103, "cohesive_energy_eV_per_atom": 3.41, "band_gap_eV": 0.41, "least_direct_gap_eV": 0.89, "formation_energy_with_spin_orbit_eV_per_atom": -0.095, "band_gap_with_spin_orbit_eV": 0.39, "magnetic_order": "none"}, "notes_on_the_results": {"notes": ["Relaxed FeTe₂: space group Pnnm, 6 atoms in the primitive cell, 20.90 Å³ per atom, 8.24 g/cm³", "Neighbours: Fe has 6 Te (2 at 2.54 and 4 at 2.56 Å) [FeTe₆ octahedron, angles 82 to 98°]. Te has 3 Fe (1 at 2.54 and 2 at 2.56 Å) and 1 Te at 2.90 Å. The shortest Fe–Fe distance is 3.86 Å.", "Formation energy: −0.103 eV per atom, from ferromagnetic bcc Fe (space group Im-3m) and trigonal Te (space group P3_121).", "Magnetism: no moments.", "This is the lowest state found from seven collinear starts. With each relaxed and with the full k-points, the best magnetic state is antiferromagnetic, with moments of up to 3.1 μB, and lies 99 meV per Fe higher.", "Band gap (r²SCAN+rVV10): 0.41 eV, indirect, from a point near k = (0.29, 0, 0) to the zone-boundary point k = (0, 0.5, 0.5). The least direct gap is 0.89 eV, at a point near k = (0.2, 0, 0). Here k is in the reciprocal axes of the conventional cell.", "Band gap in r²SCAN+rVV10, with spin–orbit coupling: 0.39 eV, against 0.41 eV without it. With it the least direct gap is 0.94 eV.", "In r²SCAN+rVV10 the coupling raises the formation energy by 0.008 eV per atom, to −0.095."]}, "run_times": {"this_calculation": ["The learned potential PET-OMat, first guess at the structure, which DFT may not use (6 atoms): 9 s on 4 vCPUs (AMD EPYC).", "r²SCAN+rVV10 single point, 9 runs (6 atoms): from 6 s (90 k-points) to 21 s (288 k-points, spin-polarised, light settings) on 4 vCPUs (Intel Xeon), summing to 2.1 min.", "r²SCAN+rVV10 single point, 5 runs (spin-polarised): from 9 s (12 atoms, 144 k-points, light settings) to 15 s (6 atoms, 240 k-points, light settings) on 16 vCPUs, summing to 63 s.", "r²SCAN+rVV10 relaxation (6 atoms, 144 k-points, 6 steps): 14 s on 4 vCPUs (Intel Xeon).", "r²SCAN+rVV10 relaxation (6 atoms, 280 k-points, spin-polarised, 6 steps): 46 s on 16 vCPUs (Intel Xeon).", "r²SCAN+rVV10 single point with band energies (6 atoms, 200 k-points, bands at 178 k-points): 7 s on 16 vCPUs (AMD EPYC).", "r²SCAN+rVV10 single point with band energies (6 atoms, 200 k-points, bands at 24 k-points): 8 s on 4 vCPUs (Intel Xeon).", "r²SCAN+rVV10+SOC single point with band energies (6 atoms, 90 k-points, bands at 16 k-points): 8 s on 16 vCPUs (AMD EPYC).", "Together these used 43 vCPU-minutes."]}}